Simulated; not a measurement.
{"film": "amorphous In–Ga oxide (In:Ga = 1:5)", "defect": "none", "method": "Plane-wave PAW DFT in VASP 6.6.1, with the potentials In_d, Ga_d_GW, Zn, O and H, at 450 eV, in a periodic amorphous cell of about 72 metal atoms, made self-consistent at the one k-point (¼, ¼, ¼). Each run begins with a rough one in PBEsol, which in a charged cell gives a BRMIX warning, as it starts from neutral atoms. Every run is a single point at a structure that r²SCAN relaxed in our DFT code, in a cell that a learned potential had quenched. r²SCAN and LAK are meta-GGAs, and HSE06 is a screened hybrid. A quadrupole coupling, as NMR sees it, is C_Q = eQV_zz/h, where V_zz is the largest principal value in size of the electric field gradient at the nucleus, with the atoms at rest and no spin. η is that tensor's asymmetry, from 0 to 1, and near 1 the sign of C_Q means little. Q is 2.85783 for ²H, −25.58 for ¹⁷O, 772 for ¹¹⁵In, 107 for ⁷¹Ga and 122 for ⁶⁷Zn, in mb (Pyykkö, Mol. Phys. 116, 1328, 2018), the last good to 8%. The cores are frozen, so their polarisation is left out. Semicore r²SCAN frees the s and p shells under the metals' d shells, with their _sv_GW potentials at 520 eV. In, Ga and Zn count as bonded to O within 2.65, 2.35 and 2.5 Å, and to H within 2.45, 2.2 and 2.25, and H to O within 1.3.", "film's_making": "The film is modelled by 8 cubic, periodic and stoichiometric cells of 180 atoms, with no surface and no hydrogen of their own. A learned potential cooled each from a melt, at 10 K/ps from 1,900 to 700 K, at no pressure. r²SCAN relaxed the cells to zero pressure, though a cube keeps a shear stress of about 1 GPa, and aged them: it put a vacancy (neutral, and +2) or a proton at each O, or a hydride beside each metal atom, relaxed, undid that and relaxed again, and kept any form that was over 0.04 eV lower with no O–O or metal–metal bond. A wider search can still find lower ones. A sputtered or ALD film isn't made so, and its structure may differ.", "known_errors": "Against PySCF's r²SCAN with all electrons in 11 small molecules, the gradients at In, Ga and Zn were on average 10 to 12% too small with the usual potentials, and 2 to 4% with semicore ones, which free the next s and p shells. With either they were about 4% too small at O, and 3% too large at H. In four cells of amorphous InGaZnO₄, semicore potentials raised In's by 10%, Ga's by 9% and Zn's by 4%. No value here is corrected for that. In five defects' cells with the usual potentials, a cutoff of 600 eV or four k-points moved an element's in r²SCAN by under 1% on average. No larger cell was tried, and no second code has repeated a film.", "lab_check": "Against seven measured couplings of Zn, Ga and O in crystalline oxides and hydroxides, r²SCAN's median miss was 20%, which misses our bar of 15%, LAK's 20% and HSE06's 18%. r²SCAN's were 20 to 26% too small at three Ga, 43% at the one Zn, and up to 17% too large at three O. With semicore potentials, which we tried afterwards, its median miss was 18%. We found none at In or H, or in a film.", "series": "Quadrupole couplings: perfect cells of amorphous In–Ga oxide (In:Ga = 1:5)", "cell": {"name": "cell 5", "atoms": "In12 Ga60 O108", "side_Å": 12.96, "film's_density_g/cm³": 5.5}, "¹¹⁵In": {"columns": "the atom (and its neighbours), its shortest and longest bonds in Å, C_Q in MHz in r²SCAN, LAK, HSE06 and semicore r²SCAN, and η in r²SCAN", "rows": ["0 (5 O) 2.05 2.19 137 135 144 153 0.70", "1 (5 O) 2.01 2.23 -271 -270 -286 -281 0.69", "2 (6 O) 2.05 2.65 395 391 413 420 0.20", "3 (5 O) 2.04 2.23 316 310 333 356 0.78", "4 (6 O) 2.08 2.33 -162 -162 -170 -165 0.33", "5 (6 O) 2.07 2.44 339 335 354 364 0.88", "6 (6 O) 2.10 2.36 185 184 191 189 0.46", "7 (5 O) 2.06 2.21 -223 -220 -236 -235 0.65", "8 (6 O) 2.09 2.52 243 242 254 261 0.24", "9 (5 O) 2.04 2.19 -170 -169 -178 -177 0.67", "10 (6 O) 2.07 2.55 -256 -253 -268 -272 0.73", "11 (6 O) 2.10 2.62 224 220 235 250 0.85"], "mean_size_of_C_Q_MHz": {"all": {"r²SCAN": 244, "LAK": 241, "HSE06": 255, "semicore r²SCAN": 260}, "the 5 with 5 O": {"r²SCAN": 223, "LAK": 221, "HSE06": 235, "semicore r²SCAN": 241}, "the 7 with 6 O": {"r²SCAN": 258, "LAK": 255, "HSE06": 269, "semicore r²SCAN": 275}}}, "⁷¹Ga": {"columns": "the atom (and its neighbours), its shortest and longest bonds in Å, C_Q in MHz in r²SCAN, LAK, HSE06 and semicore r²SCAN, and η in r²SCAN", "rows": ["12 (5 O) 1.82 1.96 17.1 17.1 17.7 18.4 0.75", "13 (5 O) 1.80 2.08 -29.3 -29.6 -30.5 -31.3 0.14", "14 (4 O) 1.79 1.92 23.6 23.6 24.6 25.5 0.54", "15 (4 O) 1.83 1.91 -16.3 -16.3 -17.0 -17.9 0.46", "16 (5 O) 1.87 2.11 14.1 14.1 14.5 15.6 0.95", "17 (4 O) 1.81 1.84 10.6 10.6 10.9 11.4 0.29", "18 (5 O) 1.88 2.00 10.1 9.9 10.2 10.8 0.68", "19 (4 O) 1.85 1.91 19.4 19.6 20.1 20.8 0.73", "20 (5 O) 1.88 2.00 24.4 24.7 25.1 26.5 0.56", "21 (5 O) 1.82 2.03 -12.2 -12.4 -12.6 -13.2 0.58", "22 (5 O) 1.88 1.97 16.8 16.9 17.4 18.3 0.14", "23 (4 O) 1.83 1.86 11.3 11.2 11.8 12.3 0.71", "24 (5 O) 1.90 2.02 14.4 14.4 14.8 15.7 0.20", "25 (4 O) 1.81 1.86 -20.3 -20.4 -21.1 -22.4 0.97", "26 (4 O) 1.82 1.86 -17.6 -17.4 -18.2 -19.0 0.42", "27 (5 O) 1.82 2.01 20.5 20.7 21.2 22.2 0.81", "28 (5 O) 1.91 1.98 16.4 16.7 16.9 18.1 0.46", "29 (5 O) 1.81 2.20 -23.2 -23.4 -24.1 -24.5 0.95", "30 (5 O) 1.87 2.13 -11.8 -11.8 -12.1 -12.6 0.76", "31 (4 O) 1.85 1.93 37.4 37.6 38.5 40.9 0.49", "32 (4 O) 1.82 1.91 16.2 16.3 16.7 17.7 0.87", "33 (6 O) 1.80 2.23 -38.2 -38.6 -39.6 -41.5 0.19", "34 (5 O) 1.84 2.27 17.4 -17.6 18.1 -18.7 1.00", "35 (4 O) 1.84 1.90 -17.1 -17.5 -17.8 -18.4 0.48", "36 (5 O) 1.88 2.06 18.6 18.7 19.1 19.7 0.88", "37 (5 O) 1.88 1.98 22.6 22.7 23.4 24.1 0.47", "38 (5 O) 1.90 2.00 -12.9 -12.9 -13.4 -13.9 0.54", "39 (4 O) 1.82 1.96 20.2 20.3 21.1 22.2 0.58", "40 (4 O) 1.82 1.89 -18.0 -18.0 -18.7 -19.9 0.62", "41 (4 O) 1.81 1.94 24.5 24.6 25.3 26.8 0.28", "42 (5 O) 1.90 1.98 -12.1 -12.1 -12.3 -12.6 0.61", "43 (4 O) 1.82 1.88 15.4 15.4 15.9 16.3 0.72", "44 (4 O) 1.83 1.89 9.0 9.1 9.6 -9.8 0.95", "45 (5 O) 1.82 2.11 -19.7 -20.0 -20.6 -21.6 0.90", "46 (4 O) 1.83 1.88 -11.0 -10.9 -11.4 -12.0 0.72", "47 (5 O) 1.82 2.13 -20.2 -20.3 -21.1 -22.2 0.16", "48 (4 O) 1.80 1.86 10.7 10.7 11.2 11.5 0.17", "49 (4 O) 1.85 1.89 13.5 13.3 13.7 14.8 0.59", "50 (4 O) 1.83 1.91 16.8 16.9 17.5 18.0 0.86", "51 (4 O) 1.84 1.92 20.1 20.1 21.0 21.7 0.66", "52 (4 O) 1.80 1.94 18.5 18.6 19.0 20.4 0.27", "53 (4 O) 1.88 1.90 -16.9 -17.1 -17.5 -18.5 0.78", "54 (4 O) 1.80 1.87 -12.5 -12.6 -13.1 -13.6 0.87", "55 (4 O) 1.81 1.90 -10.1 -10.1 -10.4 -10.5 0.06", "56 (4 O) 1.85 1.88 6.6 6.6 6.7 7.4 0.81", "57 (4 O) 1.82 1.93 -18.7 -18.8 -19.3 -21.0 0.19", "58 (4 O) 1.85 1.88 12.5 12.6 13.0 13.9 0.89", "59 (4 O) 1.80 1.94 22.7 22.8 23.5 24.5 0.16", "60 (5 O) 1.81 2.27 23.7 23.9 24.3 25.7 0.07", "61 (4 O) 1.84 1.90 -10.2 -10.1 -10.6 -11.3 0.71", "62 (5 O) 1.85 2.23 8.9 8.9 9.3 10.2 0.71", "63 (4 O) 1.83 1.94 19.6 19.8 20.1 21.1 0.83", "64 (5 O) 1.86 2.10 -13.0 -13.1 -13.6 -14.0 0.48", "65 (4 O) 1.82 2.00 29.3 29.6 30.2 31.9 0.76", "66 (5 O) 1.87 2.08 5.2 5.3 5.3 5.9 0.92", "67 (4 O) 1.82 1.88 14.6 14.5 14.9 15.9 0.13", "68 (5 O) 1.88 2.01 12.8 12.8 13.1 13.9 0.45", "69 (4 O) 1.83 1.88 -16.2 -16.2 -16.8 -17.3 0.77", "70 (4 O) 1.79 1.93 -27.1 -27.1 -28.4 -29.7 0.56", "71 (5 O) 1.85 2.32 -29.3 -29.7 -30.6 -31.7 0.21"], "mean_size_of_C_Q_MHz": {"all": {"r²SCAN": 17.5, "LAK": 17.6, "HSE06": 18.1, "semicore r²SCAN": 19.0}, "the 34 with 4 O": {"r²SCAN": 17.2, "LAK": 17.2, "HSE06": 17.8, "semicore r²SCAN": 18.7}, "the 25 with 5 O": {"r²SCAN": 17.1, "LAK": 17.2, "HSE06": 17.7, "semicore r²SCAN": 18.5}}}, "¹⁷O": {"columns": "the atom (and its neighbours), its shortest and longest bonds in Å, C_Q in MHz in r²SCAN, LAK, HSE06 and semicore r²SCAN, and η in r²SCAN", "rows": ["72 (Ga3) 1.85 1.98 5.57 5.16 5.80 5.60 0.13", "73 (InGa2) 1.82 2.23 5.77 5.42 5.97 5.78 0.40", "74 (In2Ga2) 1.83 2.27 -2.89 -2.75 -2.98 -2.90 0.21", "75 (Ga3) 1.84 1.88 4.70 4.46 4.86 4.73 0.38", "76 (In2Ga) 1.82 2.19 4.91 4.48 5.18 4.91 0.43", "77 (InGa2) 1.82 2.12 3.53 3.26 3.66 3.54 0.76", "78 (Ga3) 1.90 2.10 -3.33 -3.23 -3.45 -3.34 0.86", "79 (In3Ga) 1.89 2.33 -3.62 -3.37 -3.75 -3.62 0.45", "80 (Ga3) 1.85 1.91 5.85 5.45 6.07 5.88 0.17", "81 (In2Ga) 1.80 2.14 5.22 4.78 5.49 5.22 0.54", "82 (Ga3) 1.88 1.93 6.78 6.43 6.96 6.80 0.14", "83 (Ga3) 1.87 1.94 6.69 6.25 6.92 6.70 0.25", "84 (Ga3) 1.85 1.90 4.10 3.73 4.35 4.11 0.51", "85 (Ga3) 1.81 2.13 2.57 2.47 2.69 2.59 0.27", "86 (Ga3) 1.81 1.90 5.84 5.44 6.07 5.87 0.08", "87 (Ga3) 1.86 2.32 4.97 4.74 5.07 4.99 0.94", "88 (Ga3) 1.86 2.08 3.97 3.80 4.07 3.98 0.27", "89 (Ga3) 1.89 1.95 6.42 6.02 6.63 6.43 0.12", "90 (Ga3) 1.85 1.94 6.49 6.10 6.68 6.51 0.31", "91 (InGa2) 1.82 2.05 4.79 -4.48 4.99 4.79 1.00", "92 (InGa2) 1.85 2.01 5.16 4.80 5.37 5.15 0.48", "93 (InGa2) 1.88 2.07 5.32 4.97 5.52 5.32 0.27", "94 (InGa2) 1.87 2.09 4.66 4.36 4.86 4.67 0.40", "95 (Ga4) 1.90 2.13 -2.80 -2.71 -2.88 -2.81 0.72", "96 (InGa2) 1.81 2.44 6.70 6.40 6.84 6.73 0.50", "97 (Ga3) 1.85 1.99 5.57 5.23 5.74 5.58 0.32", "98 (InGa2) 1.84 2.17 4.64 4.38 4.82 4.66 0.39", "99 (InGa2) 1.84 2.13 5.57 5.14 5.82 5.58 0.39", "100 (Ga4) 1.83 2.23 -4.65 -4.49 -4.77 -4.66 0.60", "101 (Ga3) 1.90 1.93 5.03 4.75 5.20 5.06 0.51", "102 (Ga3) 1.87 1.99 4.97 4.69 5.12 4.99 0.62", "103 (Ga3) 1.85 1.87 5.98 5.66 6.13 6.00 0.47", "104 (Ga3) 1.89 1.94 3.84 3.64 3.98 3.85 0.44", "105 (InGa2) 1.83 2.07 5.49 5.20 5.65 5.49 0.47", "106 (In2Ga) 1.82 2.08 4.78 4.50 4.94 4.78 0.34", "107 (InGa2) 1.84 2.36 4.04 3.83 4.18 4.05 0.87", "108 (Ga3) 1.82 1.96 5.93 5.64 6.09 5.95 0.44", "109 (In2Ga) 1.85 2.21 5.74 5.38 5.98 5.75 0.40", "110 (InGa2) 1.84 2.05 5.45 5.03 5.69 5.45 0.18", "111 (Ga3) 1.80 1.91 4.55 4.25 4.71 4.57 0.70", "112 (InGa2) 1.80 2.16 5.00 4.65 5.24 5.03 0.35", "113 (Ga3) 1.87 1.98 6.64 6.28 6.83 6.66 0.26", "114 (Ga2) 1.79 1.82 4.77 4.48 4.97 4.79 0.95", "115 (Ga3) 1.88 1.91 5.84 5.51 6.03 5.86 0.21", "116 (In2Ga) 1.90 2.21 5.30 4.98 5.52 5.31 0.95", "117 (InGa2) 1.82 2.52 5.60 5.18 5.84 5.62 0.90", "118 (InGa2) 1.85 2.11 4.87 4.57 5.03 4.88 0.43", "119 (InGa2) 1.83 2.13 5.08 4.72 5.29 5.09 0.82", "120 (InGa2) 1.83 2.11 4.93 4.59 5.14 4.94 0.40", "121 (Ga3) 1.83 2.00 5.10 4.73 5.31 5.12 0.44", "122 (In2Ga) 1.86 2.18 3.72 3.48 3.86 3.73 0.62", "123 (Ga3) 1.90 1.92 5.26 4.98 5.45 5.28 0.36", "124 (Ga3) 1.86 1.89 5.47 5.15 5.63 5.48 0.58", "125 (InGa2) 1.84 2.10 5.48 5.13 5.67 5.48 0.52", "126 (Ga3) 1.79 1.98 4.12 3.86 4.27 4.12 0.91", "127 (Ga3) 1.82 1.98 4.70 4.42 4.85 4.71 0.45", "128 (InGa2) 1.82 2.08 3.25 3.00 3.39 3.25 0.53", "129 (InGa2) 1.85 2.17 6.22 5.81 6.46 6.25 0.42", "130 (Ga3) 1.88 2.06 2.99 2.87 3.07 3.00 0.82", "131 (In2Ga) 1.84 2.17 -3.16 -2.99 -3.25 -3.17 0.75", "132 (Ga3) 1.85 2.04 5.66 5.34 5.85 5.69 0.57", "133 (Ga3) 1.87 1.90 5.60 5.24 5.80 5.62 0.48", "134 (InGa2) 1.82 2.08 5.28 4.85 5.53 5.30 0.56", "135 (Ga4) 1.89 2.27 3.49 3.34 3.58 3.50 0.98", "136 (Ga3) 1.88 2.08 4.25 4.08 4.33 4.26 0.43", "137 (Ga4) 1.95 2.11 2.88 2.77 2.94 2.89 0.45", "138 (In2Ga) 1.81 2.15 3.85 -3.63 4.03 3.86 0.97", "139 (Ga3) 1.80 2.01 5.46 5.09 5.63 5.47 0.51", "140 (Ga3) 1.88 1.91 6.54 6.21 6.69 6.56 0.21", "141 (In2Ga2) 1.91 2.33 2.74 2.62 2.76 2.75 0.49", "142 (Ga3) 1.85 1.94 4.85 4.53 5.03 4.87 0.68", "143 (InGa2) 1.84 2.19 -5.66 -5.40 -5.84 -5.67 0.92", "144 (Ga2) 1.82 1.85 5.65 5.44 5.77 5.67 0.47", "145 (InGa2) 1.85 2.23 4.55 4.31 4.66 4.56 0.56", "146 (InGa2) 1.91 2.06 4.94 4.58 5.15 4.94 0.21", "147 (Ga3) 1.85 1.91 6.24 5.88 6.42 6.26 0.25", "148 (Ga3) 1.83 1.95 4.83 4.54 5.02 4.85 0.52", "149 (InGa3) 1.91 2.55 2.49 2.44 2.52 2.50 0.35", "150 (Ga3) 1.87 2.03 5.36 5.07 5.52 5.38 0.45", "151 (InGa2) 1.82 2.13 6.45 6.05 6.66 6.46 0.17", "152 (In2Ga2) 1.88 2.65 2.45 2.25 2.57 2.44 0.27", "153 (InGa2) 1.87 2.10 5.06 4.74 5.23 5.07 0.25", "154 (InGa3) 1.83 2.62 4.05 3.86 4.13 4.06 0.74", "155 (InGa2) 1.84 2.16 6.31 5.95 6.49 6.32 0.43", "156 (InGa2) 1.84 2.20 6.30 5.93 6.52 6.32 0.47", "157 (Ga3) 1.81 1.93 3.94 3.62 4.14 3.95 0.62", "158 (InGa2) 1.85 2.19 5.78 5.35 6.04 5.80 0.56", "159 (InGa2) 1.83 2.14 4.11 3.82 4.30 4.12 0.56", "160 (InGa2) 1.80 2.08 5.36 4.95 5.60 5.36 0.07", "161 (InGa2) 1.83 2.10 5.10 4.77 5.30 5.11 0.33", "162 (Ga3) 1.85 1.97 -4.57 -4.31 -4.70 -4.59 0.94", "163 (Ga3) 1.86 1.91 5.53 5.22 5.70 5.55 0.43", "164 (Ga3) 1.85 1.96 6.54 6.16 6.73 6.57 0.03", "165 (Ga3) 1.84 1.91 3.60 3.46 3.72 3.61 0.66", "166 (Ga3) 1.81 2.03 4.66 4.43 4.81 4.68 0.29", "167 (Ga3) 1.88 1.94 6.17 5.90 6.30 6.19 0.17", "168 (Ga4) 1.88 2.17 -2.02 -1.89 -2.13 -2.03 0.82", "169 (Ga2) 1.80 1.82 -4.96 -4.64 -5.19 -4.99 0.81", "170 (InGa2) 1.84 2.25 5.72 5.34 5.93 5.74 0.52", "171 (InGa2) 1.83 2.19 5.32 4.92 5.56 5.33 0.64", "172 (InGa2) 1.82 2.39 5.10 4.80 5.28 5.13 0.68", "173 (InGa2) 1.84 2.11 4.13 3.92 4.26 4.13 0.89", "174 (Ga3) 1.82 1.96 4.18 3.96 4.32 4.20 0.75", "175 (In2Ga2) 1.93 2.21 1.62 1.72 -1.56 1.61 0.97", "176 (InGa2) 1.85 2.04 5.92 5.54 6.12 5.92 0.43", "177 (InGa2) 1.83 2.14 5.30 4.86 5.55 5.31 0.40", "178 (Ga3) 1.81 1.91 5.65 5.31 5.83 5.67 0.81", "179 (Ga4) 1.92 2.23 -2.50 -2.38 -2.59 -2.51 0.44"], "mean_size_of_C_Q_MHz": {"all": {"r²SCAN": 4.86, "LAK": 4.57, "HSE06": 5.03, "semicore r²SCAN": 4.87}, "the 3 with 2 metals": {"r²SCAN": 5.13, "LAK": 4.85, "HSE06": 5.31, "semicore r²SCAN": 5.15}, "the 92 with 3 metals": {"r²SCAN": 5.13, "LAK": 4.81, "HSE06": 5.31, "semicore r²SCAN": 5.14}, "the 13 with 4 metals": {"r²SCAN": 2.94, "LAK": 2.81, "HSE06": 3.01, "semicore r²SCAN": 2.94}}}, "run_times": ["r²SCAN ground state, with core levels and field gradients, in VASP (180 atoms): 736 s on 16 vCPUs (AMD EPYC).", "LAK ground state, with core levels and field gradients, in VASP (180 atoms): 806 s on 16 vCPUs (AMD EPYC).", "HSE06 ground state, with core levels and field gradients, in VASP (180 atoms): 3,156 s on 16 vCPUs (AMD EPYC).", "semicore r²SCAN ground state, with core levels and field gradients, in VASP (180 atoms): 2,321 s on 16 vCPUs (AMD EPYC)."]}